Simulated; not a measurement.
{"formula": "CaYCuS3", "space_group": "Pnma", "property": "relaxed structure and formation energy", "method": {"name": "r²SCAN", "program": "dft", "known_error": "On compounds other than oxides and halides in our tests, it missed measured formation enthalpies by 0.06 eV per atom and volumes by 1.6% on average. Its competing phases and elements may have used any of our builds. Put on one zero, their energies agreed within 0.13 meV per atom in nine of ten, but about one magnetic run in fifty ended in another state."}, "notes": ["A learned potential took the relaxation's first steps, and DFT finished it. No distortion of lower symmetry was looked for, except any that an order of spins or orbitals brings, so the crystal may be unstable against one.", "The hull is built from a list of measured and predicted phases of these elements, in the same method. Most of those were relaxed by a learned potential and then loosely by DFT, which in a few left the potential's cell as it was.", "In our tests the cohesive energies of 22 transition metals missed by 0.4 eV per atom on average, and a compound carries its elements' errors in proportion.", "A label such as S1 counts that element's sites, in the structure's order.", "Our list of phases has no other structure of this formula, so none was compared.", "r²SCAN puts Cu's and Ag's filled d levels too high, so such a compound's gap is typically 0.6 to 1.1 eV too narrow, and can close."], "values": {"formation_energy_eV_per_atom": -1.901, "energy_above_hull_meV_per_atom": 0, "cohesive_energy_eV_per_atom": 5.06, "band_gap_eV": 1.52, "gap_is_direct": true, "least_direct_gap_eV": 1.52, "density_g_per_cm3": 3.87, "volume_Å3_per_atom": 20.64, "magnetic_order": "none", "dimensions_of_bonding": 3, "is_polar": false, "nearest_neighbours_Å": {"Cu–S": 2.3, "Y–S": 2.7, "Ca–S": 2.88}, "neighbours": {"Ca": "7 S at 2.88 to 3.07 Å", "Y": "6 S (2 at 2.70, 2 at 2.76 and 2 at 2.78 Å) and 4 Cu (2 at 3.20 and 2 at 3.24 Å) [YS₆ octahedron, angles 87 to 95°]", "Cu": "4 S (1 at 2.30, 1 at 2.32 and 2 at 2.35 Å) and 4 Y (2 at 3.20 and 2 at 3.24 Å) [CuS₄ tetrahedron, angles 101 to 112°]", "S1": "1 Cu at 2.30 Å, 2 Y at 2.70 Å and 2 Ca at 2.97 Å", "S2": "2 Cu at 2.35 Å (110° apart), 2 Y at 2.78 Å and 2 Ca at 2.88 Å", "S3": "1 Cu at 2.32 Å, 2 Y at 2.76 Å and 3 Ca (2 at 2.94 and 1 at 3.07 Å)"}, "shortest_distances_of_other_pairs_Å": {"Ca–Cu": 3.43, "Ca–Ca": 3.85, "Y–Y": 3.85, "Cu–Cu": 3.85}, "lowest_mixture_of_other_formulas": [{"formula": "YCuS2", "space_group": "Pnma", "share_of_atoms": 0.667, "formation_energy_eV_per_atom": -1.603, "structure_is_from": "the Materials Project"}, {"formula": "CaS", "space_group": "Fm-3m", "share_of_atoms": 0.333, "formation_energy_eV_per_atom": -2.461, "structure_is_from": "the Materials Project"}], "energy_above_that_mixture_meV_per_atom": -12}, "structure": {"cell": {"a": 10.252, "b": 3.847, "c": 12.556}, "sites": [["Ca", "4c", 0.2144, 0.25, 0.0006], ["Y", "4c", 0.4795, 0.25, 0.2376], ["Cu", "4c", 0.2698, 0.25, 0.7266], ["S", "4c", 0.1035, 0.25, 0.6033], ["S", "4c", 0.236, 0.25, 0.3345], ["S", "4c", 0.4507, 0.25, 0.6159]], "relaxed_in": "r²SCAN", "before_relaxation": {"source": "a calculated one from the Open Quantum Materials Database", "space_group": "Pnma", "cell": {"a": 10.253, "b": 3.851, "c": 12.546}, "sites": [["Ca", "4c", 0.2182, 0.25, 0.0006], ["Y", "4c", 0.482, 0.25, 0.2388], ["Cu", "4c", 0.2667, 0.25, 0.7239], ["S", "4c", 0.0982, 0.25, 0.6013], ["S", "4c", 0.2378, 0.25, 0.3345], ["S", "4c", 0.4489, 0.25, 0.6133]]}}, "notes_on_the_results": {"notes": ["Through its 7 S, Ca shares faces with 2 Ca, edges with 2 Ca, 4 Y and 3 Cu, and corners with 6 Y and 3 Cu. Through its 6 S, Y shares edges with 4 Ca, 2 Y and 4 Cu, and corners with 6 Ca and 2 Y (Y–S–Y 135°). Through its 4 S, Cu shares edges with 3 Ca and 4 Y, and corners with 3 Ca and 2 Cu (Cu–S–Cu 110°).", "The formation energy is relative to fcc Ca, hcp Y (ferromagnetic in r²SCAN, unlike the real metal; the moments lower that metal by about 40 meV per Y atom), fcc Cu and orthorhombic S₈.", "The relaxed crystal is itself among the listed phases, one from OQMD.", "No moments survive from a start with parallel spins.", "The band gap is direct, at Γ."]}, "run_times": {"relaxation_and_ground_state": ["The learned potential PET-MAD, first guess at the structure, which DFT may not use (24 atoms): 13 s on 4 vCPUs (AMD EPYC).", "r²SCAN single point (24 atoms, 20 k-points, spin-polarised): 31 s on 4 vCPUs (AMD EPYC).", "r²SCAN single point (24 atoms, 84 k-points): 15 s on 16 vCPUs (AMD EPYC).", "r²SCAN relaxation (24 atoms, 20 k-points, 5 steps): 14 s on 16 vCPUs (AMD EPYC).", "r²SCAN single point with band energies (24 atoms, 20 k-points, bands at 57 k-points): 27 s on 16 vCPUs (AMD EPYC).", "r²SCAN single point with band energies (24 atoms, 20 k-points, bands at 4 k-points): 19 s on 4 vCPUs (AMD EPYC).", "Together these used 19 vCPU-minutes."]}}